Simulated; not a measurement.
{"formula": "GaNbO4", "space_group": "I-4", "property": "Seebeck coefficient against doping and temperature", "of": {"carriers": "electrons"}, "method": {"name": "Boltzmann equation at a constant relaxation time, on HSE06's bands with spin–orbit coupling", "program": "The DFT code and BoltzTraP2 26.3.1", "known_error": "In our only tests with gaps over 1 eV in r²SCAN, on three oxides and TiCoSb, whose gaps reach 2.2 eV, it fell short of all 14 measured coefficients, typically by a third. Our tests had bands that were fitted to HSE06's levels at fewer k-points."}, "notes": ["Each mass is that of one parabolic band with as many electrons and the same conductivity or Seebeck coefficient.", "The values without an axis are for grains of all orientations side by side.", "While one sign of carrier conducts, the coefficient depends on how the relaxation time changes with energy, and not on its length. The second set of values has scattering in proportion to the density of states, which in doped crystals missed measurements by more, nearly always falling short, and sometimes had the wrong sign.", "Doping only moves the Fermi level in the static crystal's bands, which is crude at 10²¹ per cm³. Phonon drag and polarons are left out, and whether the crystal can be so doped or so heated isn't calculated.", "The remaining notes are on the crystal's structure and ground state.", "In a wide-gap oxide of Ti, V, Nb, Ta, Mo or W, the gap in r²SCAN+rVV10 is typically 0 to 15% below the measured edge of absorption, by our tests."], "caution": "The crystal's structure or ground state is in some doubt; see the notes after the results.", "values": {"net_doping_per_cm3": [1e+18, 1e+19, 1e+20, 1e+21], "seebeck_coefficient_microvolt_per_K": {"300 K": [-492, -300, -152, -69], "600 K": [-654, -458, -272, -127], "900 K": [-742, -544, -349, -174]}, "seebeck_coefficient_with_scattering_by_density_of_states_microvolt_per_K": {"300 K": [-408, -215, -45, 19], "600 K": [-533, -335, -146, -2], "900 K": [-622, -424, -229, -55]}, "seebeck_coefficient_by_axis_microvolt_per_K": {"a": {"300 K": [-489, -298, -147, -67], "600 K": [-651, -454, -269, -127], "900 K": [-742, -544, -349, -176]}, "c": {"300 K": [-496, -306, -160, -71], "600 K": [-661, -464, -278, -128], "900 K": [-742, -544, -349, -170]}}, "conductivity_over_relaxation_time_1e18_per_ohm_m_s": {"300 K": [0.031, 0.3, 2.6, 14], "600 K": [0.017, 0.17, 1.6, 10], "900 K": [0.0099, 0.099, 0.95, 7.4]}, "conductivity_over_relaxation_time_by_axis_1e18_per_ohm_m_s": {"a": {"300 K": [0.03, 0.3, 2.5, 13], "600 K": [0.017, 0.16, 1.5, 9.6], "900 K": [0.0093, 0.093, 0.9, 6.9]}, "c": {"300 K": [0.032, 0.32, 2.8, 17], "600 K": [0.019, 0.19, 1.8, 12], "900 K": [0.011, 0.11, 1.1, 8.4]}}, "fermi_level_above_the_conduction_band_bottom_eV": {"300 K": [-0.08, -0.02, 0.07, 0.18], "600 K": [-0.25, -0.13, 0.0, 0.14], "900 K": [-0.47, -0.29, -0.11, 0.08]}, "conductivity_mass_in_electron_masses": {"300 K": [0.91, 0.93, 1.1, 2.0], "600 K": [1.6, 1.6, 1.8, 2.7], "900 K": [2.8, 2.9, 3.0, 3.8]}, "seebeck_mass_in_electron_masses": {"300 K": [0.99, 1.0, 1.3, 2.3], "600 K": [1.7, 1.8, 1.9, 2.4], "900 K": [2.3, 2.3, 2.3, 2.5]}, "highest_power_factor_over_relaxation_time_1e10_W_per_m_K2_s": {"300 K": 7.6, "600 K": 17, "900 K": 22}, "doping_at_that_power_factor_per_cm3": {"300 K": 4e+20, "600 K": 6e+20, "900 K": 1e+21}, "seebeck_coefficient_at_that_power_factor_microvolt_per_K": {"300 K": -98, "600 K": -153, "900 K": -176}, "with_a_coefficient_of_at_least_100_microvolt_per_K": {"highest_power_factor_over_relaxation_time_1e10_W_per_m_K2_s": {"300 K": 7.6}, "doping_at_that_power_factor_per_cm3": {"300 K": 4e+20}, "seebeck_coefficient_at_that_power_factor_microvolt_per_K": {"300 K": -100}}, "gap_of_these_bands_eV": 6.61}, "structure": {"cell": {"a": 5.783, "c": 8.394}, "sites": [["Ga", "2a", 0, 0, 0], ["Nb", "2c", 0, 0.5, 0.25], ["O", "8g", 0.0657, 0.2484, 0.1245]], "relaxed_in": "r²SCAN+rVV10", "starting_structure": "a calculated one from the Alexandria database"}, "ground_state": {"method": "r²SCAN+rVV10", "program": "dft", "energy_above_hull_meV_per_atom": 209, "magnetic_order": "none"}, "notes_on_the_results": {"notes": ["HSE06's levels were calculated at every k-point. A rough fit to them, from r²SCAN's bands, served only to choose the first of those k-points.", "The bands have a gap of 6.61 eV, against a gap of 5.55 eV in r²SCAN with spin–orbit coupling.", "Within 0.3 eV of their bottom, the conduction bands have minima at Γ (one valley) and at the zone-boundary point k = (0, 0, 1) (one valley, 0.10 eV higher). Here k is in the reciprocal axes of the conventional cell. Valleys with a barrier of under 15 meV between them count as one. Where two bands cross, the interpolation can make the crossing look like a valley.", "The sums count the calculated bands' states within 1.2 eV of the band edges, with BoltzTraP2's limit on the Fermi function's argument (fd._FD_XMAX) set to 60. For the second set, our script finds the mean squared velocity at each energy in bins of 0.005 meV, on up to eight randomly shifted k-meshes.", "BoltzTraP2 interpolated the bands from 120 k-points that symmetry leaves distinct, and misses further points near the edges by about 2 meV. As a check, the sums were repeated with those further points in the interpolation, with other random shifts. That changes the given tables of Seebeck coefficients and conductivities by 5% or less, with a coefficient's size taken as at least 86 μV/K and at most 500.", "The highest power factor is sought among the dopings of 10¹⁷ to 10²¹ per cm³ that give the coefficient the carriers' own sign, and leave the Fermi level within 0.5 eV of the gap. At 300 K its coefficient is under 100 μV/K in size, so the carriers' own conduction of heat would leave a poor thermoelectric.", "The remaining notes are on the crystal's structure and ground state.", "The crystal lies 209 meV per atom above another structure of this formula, one built by analogy with a form of InNbO₄, in space group P2/c.", "Another structure of this formula, one from the Materials Project in space group C2/m, lies 188 meV per atom below the crystal."]}, "run_times": {"this_property": ["r²SCAN single point, 2 runs (6 atoms): 5 s (4×4×4 k-mesh) and 10 s (300 k-points) on 4 vCPUs (AMD EPYC).", "r²SCAN single point with band energies, 3 runs (6 atoms, 4×4×4 k-mesh): from 6 s (bands at 6 k-points) to 11 s (bands at 75 k-points) on 4 vCPUs (AMD EPYC), summing to 24 s.", "r²SCAN+SOC single point with band energies, 3 runs (6 atoms, 4×4×4 k-mesh): from 5 s (bands at 48 k-points) to 12 s (bands at 85 k-points) on 16 vCPUs, summing to 24 s.", "r²SCAN+SOC single point with band energies, 2 runs (6 atoms, 4×4×4 k-mesh): 16 s (bands at 14 k-points) and 25 s (bands at 25 k-points) on 4 vCPUs (Intel Xeon).", "Gaussian-process model of a hybrid's correction to the bands, 4 runs: 1 to 3 s each on 4 vCPUs (AMD EPYC), summing to 7 s.", "HSE06+SOC single point with band energies, 3 runs (6 atoms, 4×4×4 k-mesh, light settings): from 36 s (bands at 18 k-points) to 1.8 min (bands at 23 k-points) on 16 vCPUs, summing to 3.0 min.", "HSE06+SOC single point with band energies (6 atoms, 4×4×4 k-mesh, bands at 186 k-points, light settings): 7.5 min on 16 vCPUs (Intel Xeon).", "BoltzTraP2, band interpolation and Boltzmann transport, 2 runs (6 atoms, 18 bands): 26 s (120 irreducible k-points) and 27 s (156 irreducible k-points) on 4 vCPUs (AMD EPYC).", "BoltzTraP2, band interpolation and search for valleys (6 atoms, 18 bands, 120 irreducible k-points): 2 s on 4 vCPUs (AMD EPYC).", "Together these used 3.1 vCPU-hours."]}}